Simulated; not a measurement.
{"formula": "MnCrSbF6", "space_group": "C2/c", "property": "band gap", "method": {"name": "HSE06, without phonons or spin–orbit coupling, but for the values that name the coupling", "program": "dft", "known_error": "In our tests on 44 magnetic insulators of 3d metals, HSE06 missed the measured gap, mostly an edge of absorption, by 0.7 eV on average, and was usually too wide."}, "notes": ["Whether the gap is direct is judged in the zone of the magnetic cell, which is twice as large as the crystal's primitive cell and folds its bands.", "That is with the moments along c, and is only an estimate, since a magnet's band edges may be other states in the two methods.", "The remaining notes are on the crystal's structure and ground state.", "r²SCAN+U can choose the wrong magnetic order, or give one to a crystal that really has none.", "With a U, an order of the d orbitals can distort a crystal far more than it really does."], "caution": "The crystal's structure or ground state is in some doubt; see the notes after the results.", "values": {"band_gap_eV": 2.35, "gap_type": "indirect, but nearly direct", "least_direct_gap_eV": 2.36, "band_gap_with_spin_orbit_eV": 2.27, "sizes_of_the_largest_moments_within_atomic_spheres_μB": {"Mn": 4.24, "Cr": 3.07, "Sb": 0.19}}, "structure": {"cell": {"a": 6.054, "b": 9.086, "c": 10.884, "beta": 101.6}, "sites": [["Mn", "4e", 0, 0.3408, 0.25], ["Cr", "4e", 0, 0.6807, 0.25], ["Sb", "4a", 0, 0, 0], ["F", "8f", 0.0865, 0.4794, 0.6512], ["F", "8f", 0.1024, 0.1837, 0.1323], ["F", "8f", 0.1389, 0.1649, 0.654]], "relaxed_in": "r²SCAN+U (U = 1.7 eV on Mn and 1 eV on Cr)", "starting_structure": "a calculated one from the Alexandria database"}, "ground_state": {"method": "r²SCAN+U", "program": "dft", "energy_above_hull_meV_per_atom": 306, "band_gap_eV": 1.34, "band_gap_with_spin_orbit_eV": 1.26, "magnetic_order": "antiferromagnetic"}, "notes_on_the_results": {"notes": ["The gap with spin–orbit coupling is HSE06's, less the 0.08 eV that the coupling takes from the gap in r²SCAN+U on this structure.", "The remaining notes are on the crystal's structure and ground state.", "The crystal's relaxation began in space group P-31c with 18 atoms in the primitive cell, and didn't keep that symmetry.", "Started from a learned potential's guess instead, DFT relaxes the crystal into another form, with space group C2/c and 16.65 Å³ per atom, which is 9 meV per atom lower.", "Another structure of this formula, one from Alexandria in space group C2/c too but with its atoms arranged differently, lies 9 meV per atom below the crystal."]}, "run_times": {"this_property": ["HSE06 single point with band energies (36 atoms, 12 k-points, bands at 5 k-points, spin-polarised): 63 s on 32 vCPUs (AMD EPYC)."]}}